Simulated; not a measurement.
{"formula": "Zr2VMn3", "space_group": "P6_3/mmc", "property": "relaxed structure and formation energy", "method": {"name": "r²SCAN", "program": "dft", "known_error": "On magnetic metals in our tests, it missed measured formation enthalpies by 0.08 eV per atom and volumes by 2% on average. Its competing phases and elements may have used any of our builds. Put on one zero, their energies agreed within 0.13 meV per atom in nine of ten, but about one magnetic run in fifty ended in another state."}, "notes": ["A learned potential took the relaxation's first steps, and DFT finished it. No distortion of lower symmetry was looked for, except any that an order of spins or orbitals brings, so the crystal may be unstable against one.", "The hull is built from a list of measured and predicted phases of these elements, in the same method. Most of those were relaxed by a learned potential and then loosely by DFT, which in a few left the potential's cell as it was.", "In our tests the cohesive energies of 22 transition metals missed by 0.4 eV per atom on average, and a compound carries its elements' errors in proportion.", "The states at the Fermi level are averaged over about 0.1 eV.", "The formation energy is relative to ω-Zr (lower in r²SCAN than its usual form), bcc V and antiferromagnetic δ-Mn (lower in r²SCAN than its usual form).", "Our list of phases has no other structure of this formula, so none was compared.", "r²SCAN can give a metal moments that are too large, or that the real one lacks, and can choose the wrong order."], "caution": "Some of these results are doubtful; see the notes after them.", "structure": {"cell": {"a": 5.338, "c": 8.052}, "sites": [["Zr", "4f", "1/3", "2/3", 0.0617], ["V", "2a", 0, 0, 0], ["Mn", "6h", 0.8306, 0.6612, 0.25]], "relaxed_in": "r²SCAN", "before_relaxation": {"source": "a guess, made by putting other elements into another crystal's structure, and relaxing or resizing it with learned potentials", "space_group": "P6_3/mmc", "cell": {"a": 5.337, "c": 8.076}, "sites": [["Zr", "4f", "1/3", "2/3", 0.0631], ["V", "2a", 0, 0, 0], ["Mn", "6h", 0.8289, 0.6578, 0.25]]}}, "values": {"formation_energy_eV_per_atom": -0.158, "energy_above_hull_meV_per_atom": 5, "cohesive_energy_eV_per_atom": 4.45, "band_gap_eV": 0.0, "states_at_fermi_level_per_eV_per_atom": 0.7, "unenhanced_sommerfeld_coefficient_mJ_per_K2_per_mol_of_atoms": 1.66, "density_g_per_cm3": 6.65, "volume_Å3_per_atom": 16.56, "magnetic_order": "ferrimagnetic", "kind_of_order_is_decided_in_this_method": false, "net_moment_μB_per_formula_unit": 4.04, "dimensions_of_bonding": 3, "is_polar": false, "nearest_neighbours_Å": {"V–Mn": 2.55, "Zr–Mn": 2.93}, "neighbours": {"Zr": "9 Mn (3 at 2.93 and 6 at 3.07 Å), 4 Zr (1 at 3.03 and 3 at 3.24 Å) and 3 V at 3.12 Å", "V": "6 Mn at 2.55 Å and 6 Zr at 3.12 Å [icosahedron]", "Mn": "2 V at 2.55 Å, 4 Mn (2 at 2.63 and 2 at 2.71 Å) and 6 Zr (2 at 2.93 and 4 at 3.07 Å) [icosahedron]"}, "lowest_mixture_of_other_formulas": [{"formula": "ZrMn2", "space_group": "P6_3/mmc", "share_of_atoms": 0.5, "formation_energy_eV_per_atom": -0.171, "structure_is_from": "the Materials Project"}, {"formula": "ZrVMn", "space_group": "Imma", "share_of_atoms": 0.5, "formation_energy_eV_per_atom": -0.156, "structure_is_from": "OQMD"}], "energy_above_that_mixture_meV_per_atom": 5}, "notes_on_the_results": {"notes": ["The relaxed crystal is itself among the listed phases, one built by analogy with a form of Zr₂VRe₃.", "The magnetic order is undecided, since the lowest states are too close to rank with confidence."]}, "run_times": {"relaxation_and_ground_state": ["The learned potential PET-OMat, first guess at the structure, which DFT may not use (12 atoms): 9 s on 4 vCPUs (AMD EPYC).", "r²SCAN single point (12 atoms, 75 k-points, spin-polarised): 24 s on 4 vCPUs (AMD EPYC).", "r²SCAN relaxation, 4 runs (spin-polarised): from 17 s (12 atoms, 320 k-points, 7 steps) to 66 s (12 atoms, 245 k-points, 9 steps) on 16 vCPUs (AMD EPYC), summing to 2.7 min.", "r²SCAN single point, 8 runs (12 atoms, light settings): from 8 s (245 k-points) to 25 s (245 k-points, spin-polarised) on 4 vCPUs (AMD EPYC), summing to 2.2 min.", "r²SCAN single point, 22 runs (spin-polarised): from 8 s (12 atoms, 245 k-points, light settings) to 2.0 min (24 atoms, 300 k-points) on 16 vCPUs, summing to 8.9 min.", "r²SCAN single point with band energies (12 atoms, 600 k-points, bands at 95 k-points, spin-polarised): 25 s on 16 vCPUs (AMD EPYC).", "Together these used 3.4 vCPU-hours."]}}